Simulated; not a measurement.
{"formula": "CrNi5Rh6", "space_group": "Cmmm", "property": "band gap", "method": {"name": "HSE06, without phonons or spin–orbit coupling", "program": "dft", "known_error": "In our tests HSE06 closed several narrow gaps, of up to 0.3 eV, and an optical one of 0.75 eV. A zero can also be false where the real crystal has a lower symmetry."}, "notes": ["The remaining notes are on the crystal's structure and ground state.", "r²SCAN puts the magnetic metals Cr, Fe and Co too low in energy beside many of their compounds, so one that has been made can seem unstable, most of all where that element is among its competing phases.", "r²SCAN can give a metal moments that are too large, or that the real one lacks, and can choose the wrong order."], "caution": "The crystal's structure or ground state is in some doubt; see the notes after the results.", "structure": {"cell": {"a": 3.729, "b": 11.184, "c": 7.225}, "sites": [["Cr", "2a", 0, 0, 0], ["Ni", "2d", 0, 0, 0.5], ["Ni", "4i", 0, 0.3314, 0], ["Ni", "4j", 0, 0.3359, 0.5], ["Rh", "4l", 0, 0.5, 0.2492], ["Rh", "8n", 0, 0.1675, 0.2507]], "relaxed_in": "r²SCAN", "starting_structure": "a calculated one from the Alexandria database"}, "values": {"band_gap_eV": 0.0}, "ground_state": {"method": "r²SCAN", "program": "dft", "energy_above_hull_meV_per_atom": 42, "band_gap_eV": 0.0, "magnetic_order": "ferrimagnetic"}, "notes_on_the_results": {"notes": ["Neither spin has a gap at the Fermi level in HSE06.", "The remaining notes are on the crystal's structure and ground state.", "The ground state leaves out spin–orbit coupling, which is strong on Rh, and can change or remove the moments, and with them the order and any gap."]}, "run_times": {"this_property": ["HSE06 single point with band energies (12 atoms, 96 k-points, bands at 10 k-points, spin-polarised): 60 s on 16 vCPUs (AMD EPYC).", "HSE06 single point (12 atoms, 96 k-points, spin-polarised): 45 s on 16 vCPUs (AMD EPYC).", "Together these used 28 vCPU-minutes."]}}